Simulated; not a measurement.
{"formula": "RbBaPSe4", "space_group": "P2_1/m", "property": "spin–orbit splittings at the band edges", "method": {"name": "r²SCAN with spin–orbit coupling", "program": "dft", "known_error": "In our tests on 11 semiconductors with no atom heavier than tellurium, r²SCAN's split-off energies were typically 5% under the measured ones (in Carrier and Wei, arXiv:cond-mat/0403409), while its gaps are usually too narrow, and its spin splittings have had only one test against measurement (Sakano et al., arXiv:1205.3005)."}, "notes": ["The bands, and so the gap, were made self-consistent with spin–orbit coupling, with no atom moved.", "The crystal has an inversion, which with time reversal keeps every level twofold, so no band's spins are split.", "Coordinates of k are in the reciprocal axes of the conventional cell.", "The remaining notes are on the crystal's structure and ground state.", "The gap in r²SCAN+rVV10 is typically 20 to 30% too narrow, by our tests."], "values": {"r²SCAN_gap_without_the_coupling_eV": 1.76, "r²SCAN_gap_with_the_coupling_eV": 1.75, "valence_top_at": "zone-boundary point k = (0.5, 0, 0)", "conduction_bottom_at": "zone-boundary point k = (0.5, 0, 0)", "valence_spin_splitting_meV": 0, "valence_spin_splitting_coefficient_α_eV_Å": 0, "conduction_spin_splitting_meV": 0, "conduction_spin_splitting_coefficient_α_eV_Å": 0}, "structure": {"cell": {"a": 6.842, "b": 7.059, "c": 9.599, "beta": 108.51}, "sites": [["Rb", "2e", 0.1869, 0.25, 0.415], ["Ba", "2e", 0.2834, 0.25, 0.9645], ["P", "2e", 0.6769, 0.25, 0.7848], ["Se", "2e", 0.8294, 0.25, 0.0287], ["Se", "2e", 0.898, 0.25, 0.6627], ["Se", "4f", 0.4783, 0.5019, 0.7328]], "relaxed_in": "r²SCAN+rVV10", "starting_structure": "a calculated one from the Open Quantum Materials Database"}, "ground_state": {"method": "r²SCAN+rVV10", "program": "dft", "energy_above_hull_meV_per_atom": 0, "magnetic_order": "none"}, "notes_on_the_results": {"notes": ["Without the coupling, neither edge is a threefold level that lies clear of the other bands, so no split-off energy is given."]}, "run_times": {"this_property": ["r²SCAN single point, 2 runs (14 atoms): 21 s (24 k-points) and 37 s (90 k-points) on 4 vCPUs (Intel Xeon).", "r²SCAN single point with band energies (14 atoms, 24 k-points, bands at 76 k-points): 18 s on 16 vCPUs (Intel Xeon).", "r²SCAN single point with band energies (14 atoms, 24 k-points, bands at 18 k-points): 33 s on 4 vCPUs (Intel Xeon).", "r²SCAN+SOC single point with band energies (14 atoms, 24 k-points, with a search for the band edges over many further k-points): 26 s on 16 vCPUs (Intel Xeon).", "Together these used 18 vCPU-minutes."]}}